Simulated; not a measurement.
{"formula": "Sr6YSc(BO3)6", "space_group": "R-3", "property": "electronic permittivity and Born charges", "method": {"name": "HSE06 perturbation theory, with the ions held, on the structure from r²SCAN", "program": "dft", "known_error": "In our tests of HSE06 on 19 crystals without moments, the electronic permittivity was typically 2% from the measured one, and at worst 35% too low."}, "notes": ["The indices and the reflectance, at normal incidence, hold well below the gap and above the vibrations, and the polarisability is by Clausius and Mossotti's relation. A single permittivity is a mean over directions, and the single index and the reflectance follow from the mean electronic permittivity. The principal indices are listed lowest first, and the birefringence is their spread.", "Tensors have x along a and y in the plane of a and b, and a Born tensor is that of the atom at its site's listed position, with a row for each direction of the field. An element's sites are numbered in the structure's order.", "The structure's stability wasn't tested in HSE06.", "The remaining notes are on the crystal's structure and ground state.", "The gap in r²SCAN is typically 20 to 30% too narrow, by our tests."], "values": {"electronic_permittivity": 2.97, "refractive_index": 1.72, "principal_refractive_indices": [1.713, 1.713, 1.74], "birefringence": 0.028, "reflectance_below_the_gap": 0.07, "electronic_polarisability_Å3_per_formula_unit": 38.0, "electronic_permittivity_tensor": [[2.93, 0, 0], [0, 2.93, 0], [0, 0, 3.03]], "born_charges_e": [{"site": "Sr", "mean": 2.51, "tensor": [[2.57, 0.19, 0.05], [0.17, 2.56, 0.05], [0.1, -0.04, 2.39]]}, {"site": "Y", "mean": 3.72, "tensor": [[3.48, -0.22, 0], [0.22, 3.48, 0], [0, 0, 4.19]]}, {"site": "Sc", "mean": 3.76, "tensor": [[3.72, -0.04, 0], [0.04, 3.72, 0], [0, 0, 3.86]]}, {"site": "B", "mean": 2.07, "tensor": [[2.17, -0.82, -0.09], [-0.94, 1.31, -0.5], [-0.24, -0.38, 2.72]]}, {"site": "O1", "mean": -1.88, "tensor": [[-2.13, 0.42, -0.26], [0.57, -1.83, 0.26], [-0.26, 0.21, -1.69]]}, {"site": "O2", "mean": -1.94, "tensor": [[-1.99, -0.02, -0.39], [-0.09, -1.72, -0.11], [-0.49, -0.08, -2.11]]}, {"site": "O3", "mean": -2.0, "tensor": [[-1.56, 0.17, -0.18], [0.16, -1.78, 0.59], [-0.17, 0.68, -2.65]]}]}, "structure": {"cell": {"a": 12.253, "c": 9.268}, "sites": [["Sr", "18f", 0.0428, 0.4697, 0.3093], ["Y", "3a", 0, 0, 0], ["Sc", "3b", 0, 0, 0.5], ["B", "18f", 0.0574, 0.1968, 0.2385], ["O", "18f", 0.0022, 0.2626, 0.1901], ["O", "18f", 0.0381, 0.8739, 0.147], ["O", "18f", 0.0499, 0.1641, 0.3829]], "relaxed_in": "r²SCAN", "starting_structure": "a measured one from the Crystallography Open Database"}, "ground_state": {"method": "r²SCAN", "program": "dft", "energy_above_hull_meV_per_atom": 0, "magnetic_order": "none"}, "run_times": {"this_property": ["HSE06 single point (32 atoms, 2×2×2 k-mesh): 9 s on 16 vCPUs (AMD EPYC).", "HSE06 DFPT permittivity and Born charges with their ground state (32 atoms, 2×2×2 k-mesh): 5.0 min on 16 vCPUs (AMD EPYC).", "Together these used 83 vCPU-minutes."]}}